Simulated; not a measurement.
{"formula": "RaAm(CO3)2F", "space_group": "R-3m", "property": "magnetic ground state among collinear orders", "method": {"name": "r²SCAN", "program": "dft", "known_error": "On compounds of Ce, Yb and the actinides in our tests, it told rightly whether a magnet has a net moment or is an antiferromagnet in 29 of 41, and gave moments to 30 of 43 that have no magnetic order."}, "notes": ["The moments are spins alone, and a site's is that within a sphere whose radius is about 0.4 of its atom's shortest bond.", "The values with spin–orbit coupling rest on a further run, with no atom moved and the spins started along c. All the others leave it out.", "Nearly all the compounds of Am and Ra from which the hull is built are copies of like elements' compounds, so a missing competing phase is likelier than usual.", "A partly filled 5f shell has several states in r²SCAN, and a calculation can end in one that is up to 0.1 eV per atom above the lowest, with another gap and another ranking of the magnetic orders. In our tests against measurement, r²SCAN bound trivalent americium too weakly, by about 0.8 eV for each Am atom, and tetravalent by 0.4. So it can make americium divalent where it really isn't.", "The moments on americium are the spins alone, without the orbital moment. In trivalent americium, the usual kind, the orbital moment cancels the spin, so americium may really have no moment.", "r²SCAN puts the filled 5f levels of americium too high and the empty ones too low, so the real gap may be much wider than r²SCAN's, as it was by 1.5 to 2 eV in our tests of three dioxides.", "With spin–orbit coupling a gap in r²SCAN is usually too narrow, so it needn't be nearer the real one than the gap without."], "caution": "Some of these results are doubtful; see the notes after them.", "structure": {"cell": {"a": 5.069, "c": 38.953}, "sites": [["Ra", "3a", 0, 0, 0], ["Ra", "3b", 0, 0, 0.5], ["Am", "6c", 0, 0, 0.2454], ["C", "6c", 0, 0, 0.1057], ["C", "6c", 0, 0, 0.3748], ["O", "18h", 0.1459, 0.8541, 0.1049], ["O", "18h", 0.1463, 0.8537, 0.3739], ["F", "6c", 0, 0, 0.1854]], "relaxed_in": "r²SCAN", "starting_structure": "a guess, made by putting other elements into another crystal's structure, with its cell estimated from like compounds, by learned potentials and a fit to DFT's volumes"}, "values": {"magnetic_order": "ferromagnetic", "kind_of_order_is_decided_in_this_method": false, "net_moment_μB_per_formula_unit": 6.0, "magnetisation_T": 0.48, "site_moments_μB": {"Am": 5.46}, "with_spin_orbit": {"sizes_of_spin_moments_μB": {"Am": 5.27}, "net_spin_moment_μB_per_formula_unit": 5.83}, "without_it_on_the_same_k_points": {"sizes_of_spin_moments_μB": {"Am": 5.46}, "net_spin_moment_μB_per_formula_unit": 6.0}, "list_of_orders_from_another_structure_or_filling": [{"order": "spins opposed in 2/3 of the Am–Am pairs at 5.05 Å, 1/3 at 6.80 Å and 1/3 at 7.48 Å", "energy_meV_per_magnetic_atom": -18.7}, {"order": "spins opposed in 2/3 of the Am–Am pairs at 5.05 Å, 2/3 at 6.80 Å and 2/3 at 7.48 Å", "energy_meV_per_magnetic_atom": -18.7}, {"order": "spins opposed in 2/3 of the Am–Am pairs at 5.05 Å, 1/3 at 6.80 Å and 2/3 at 7.48 Å", "energy_meV_per_magnetic_atom": -18.7}, {"order": "spins opposed in 2/3 of the Am–Am pairs at 5.05 Å, 2/3 at 6.80 Å and 1/3 at 7.48 Å", "energy_meV_per_magnetic_atom": -18.7}, {"order": "parallel spins", "energy_meV_per_magnetic_atom": 0}]}, "ground_state": {"method": "r²SCAN", "program": "dft", "energy_above_hull_meV_per_atom": 0}, "notes_on_the_results": {"notes": ["By their coarse meshes of k-points, the list's energies can be several meV off.", "The runs in the list of orders had another structure, spin state or filling of the orbitals than the ground state, so their energies don't measure the coupling of its spins.", "The magnetic order is undecided, since the lowest states are too close to rank with confidence. One of them has opposed spins and no net moment, and the values are for another. The pairs that O bridges at over 140° are Am–O–Am at 5.07 Å (150°).", "This is the lowest state found from eight collinear starts. The list's distances and energies, per Am, are from rougher runs with fewer k-points, on the structure to which parallel spins first relaxed. With the two compared states relaxed and with the full k-points, the best other state (spins opposed in none of the pairs at 5.05 Å, all at 6.80 Å and all at 7.48 Å) lies within 0.1 meV per Am of it. The list leaves out further states, from 0.0 up.", "Parallel spins gain 79 meV per Am by a distortion that changes the crystal's symmetry, to which an opposed order led, and the comparison allows for that. Much of that gain may come from another filling of the f orbitals, and not from the atoms' moves.", "A distortion to a lower symmetry strains the crystal by up to 0.4% and shifts atoms by up to 0.04 Å, which is averaged out in the structure that is given."]}}